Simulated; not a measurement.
{"formula": "InAlP2", "space_group": "I-42d", "property": "relaxed structure and ground state", "method": {"name": "MS2", "program": "VASP 6.6.1", "in_general": "The crystal is relaxed with density functional theory in VASP, a plane-wave PAW code, using MS2, a meta-GGA functional, with spin. DFT starts from a learned potential's guess (PET-MAD or PET-OMat) where that lies near the starting structure, and from the starting structure too where the guess goes far. A few collinear magnetic orders are tried wherever a moment survives, and the relaxation keeps the starting symmetry unless such an order lowers it. All this is at 0 K, for perfectly ordered crystals, without zero-point energy, spin–orbit coupling, a Hubbard U or long-range dispersion forces. VASP gives the energies, forces and stresses, and our own optimiser moves the atoms and the cell, with the stress corrected for the finite cutoff. In our tests, runs on one structure settled in states up to 0.17 eV per atom apart, and volumes were up to 8% too small.", "caveats": ["The real crystal is zinc blende with In and Al at random. This is an ordered model of it, of the chalcopyrite type."]}, "values": {"volume_Å3_per_atom": 22.82, "density_g_per_cm3": 3.71, "formation_energy_eV_per_atom": -0.471, "band_gap_eV": 1.99, "least_direct_gap_eV": 1.99, "magnetic_order": "none"}, "structure": {"cell": {"a": 5.683, "c": 11.304}, "sites": [["In", "4a", 0, 0, 0], ["Al", "4b", 0, 0, 0.5], ["P", "8d", 0.2782, 0.25, 0.125]], "relaxed_in": "MS2", "starting_structure": "a calculated one from the Alexandria database", "before_relaxation": {"space_group": "I-42d", "cell": {"a": 5.725, "c": 11.394}, "sites": [["In", "4a", 0, 0, 0], ["Al", "4b", 0, 0, 0.5], ["P", "8d", 0.2781, 0.25, 0.125]]}}, "notes_on_the_results": {"notes": ["Relaxed InAlP₂: space group I-42d, 8 atoms in the primitive cell, 22.82 Å³ per atom, 3.71 g/cm³", "Neighbours: In has 4 P at 2.55 Å [InP₄ tetrahedron]. Al has 4 P at 2.37 Å [AlP₄ tetrahedron]. P has 2 Al at 2.37 Å and 2 In at 2.55 Å.", "Formation energy: −0.471 eV per atom, from tetragonal In (space group I4/mmm), fcc Al (space group Fm-3m) and black P (space group Cmce; measured enthalpies usually start from red P or else from white P, which lies higher).", "Magnetism: no moments survive from a start with parallel spins.", "Band gap (MS2): 1.99 eV, direct, at Γ."]}, "run_times": {"this_calculation": ["The learned potential PET-MAD, first guess at the structure, which DFT may not use (8 atoms): 18 s on 4 vCPUs (Intel Xeon).", "VASP, MS2 single point, 2 runs (8 atoms): 2.1 min (32 k-points, spin-polarised, light settings) and 2.3 min (147 k-points) on 4 vCPUs (AMD EPYC).", "The learned potential PET-OMat, finite-difference Hessian to precondition DFT's relaxation (8 atoms): 7 s on 4 vCPUs (AMD EPYC).", "VASP, MS2 relaxation (8 atoms, 32 k-points, 3 steps): 4.6 min on 4 vCPUs (AMD EPYC).", "VASP, MS2 single point with band energies (8 atoms, 75 k-points, bands at 49 k-points): 5.5 min on 4 vCPUs (AMD EPYC).", "Together these used 60 vCPU-minutes."]}}